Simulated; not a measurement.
{"formula": "Mn3O2F6", "space_group": "Pc", "property": "band gap", "method": {"name": "HSE06, without phonons or spin–orbit coupling", "program": "dft", "known_error": "In our tests on 44 magnetic insulators of 3d metals, HSE06 missed the measured gap, mostly an edge of absorption, by 0.7 eV on average, and was usually too wide."}, "notes": ["The least direct gap is taken within one spin.", "HSE06 can hold up moments and open a false gap in a compound that is really a metal, as many with one d electron or a mixed valence are.", "Coordinates of k are in the reciprocal axes of the conventional cell.", "The remaining notes are on the crystal's structure and ground state.", "r²SCAN+U can choose the wrong magnetic order, or give one to a crystal that really has none.", "With a U, an order of the d orbitals can distort a crystal far more than it really does."], "caution": "The crystal's structure or ground state is in some doubt; see the notes after the results.", "structure": {"cell": {"a": 5.407, "b": 4.7, "c": 9.869, "beta": 95.06}, "sites": [["Mn", "2a", 0, 0.2232, 0], ["Mn", "2a", 0.227, 0.2334, 0.7448], ["Mn", "2a", 0.4786, 0.2733, 0.4905], ["O", "2a", 0.2098, 0.0679, 0.5664], ["O", "2a", 0.2505, 0.4081, 0.9173], ["F", "2a", 0.0424, 0.4159, 0.1604], ["F", "2a", 0.4394, 0.0976, 0.3254], ["F", "2a", 0.5147, 0.4213, 0.6652], ["F", "2a", 0.73, 0.0267, 0.0593], ["F", "2a", 0.7641, 0.4907, 0.437], ["F", "2a", 0.9481, 0.0529, 0.829]], "relaxed_in": "r²SCAN+U (U = 1.7 eV on Mn)", "starting_structure": "a calculated one from the Materials Project"}, "values": {"band_gap_eV": 1.15, "gap_type": "indirect", "valence_top_at": "zone-boundary point k = (0, 0.5, 0)", "conduction_bottom_at": "zone-boundary point k = (0.5, 0.5, 0)", "least_direct_gap_eV": 1.7, "least_direct_gap_at": "zone-boundary point k = (0.5, 0.5, 0)", "sizes_of_the_largest_moments_within_atomic_spheres_μB": {"Mn": 3.39}}, "ground_state": {"method": "r²SCAN+U", "program": "dft", "energy_above_hull_meV_per_atom": 63, "band_gap_eV": 0.0, "magnetic_order": "ferromagnetic", "kind_of_order_is_decided_in_this_method": false}, "notes_on_the_results": {"notes": ["Both edges belong to the majority spin.", "The structure was relaxed as a metal's, since r²SCAN+U leaves it no gap.", "The remaining notes are on the crystal's structure and ground state.", "The crystal's relaxation began in space group P2_1/c with 22 atoms in the primitive cell, and didn't keep that symmetry.", "The gap depends on the magnetic order: on the k-points of the final runs in r²SCAN+U, an order with opposed spins at +5.8 meV per Mn has a gap of about 0.7 eV, where the given order has none.", "The crystal comes out as a metal with its U, which suits insulators: a U favours moments, and an order of charges or orbitals that would open a gap can be missed."]}, "run_times": {"this_property": ["HSE06 single point with band energies, 2 runs (22 atoms, 64 k-points, spin-polarised): 2.5 min (bands at 2 k-points) and 4.5 min (bands at 5 k-points) on 16 vCPUs (Intel Xeon)."]}}